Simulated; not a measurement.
{"formula": "AgIrF5", "space_group": "C2/c", "property": "orbital make-up of the electronic states", "method": {"name": "r²SCAN, with Löwdin's projections of the states", "program": "our DFT code", "known_error": "In our tests on 61 crystals, our DFT code and VASP agreed within 0.05 eV on a centre and 1 point on a share nine times in ten, but another choice of orbitals often changes a share by 10 to 60% of itself, and typically moves a centre by 0.1 eV, or by 0.3 for an early metal's d and 0.7 for a metal's p."}, "notes": ["Our DFT code projects the states on free atoms' orbitals, made orthogonal by Löwdin's method, and our own script averages over energy, so counts and shares are approximate.", "A shell's centre is the mean energy of the middle 80% of its filled states, over all its element's atoms, and its marks are the means around their 10% and 90% points. Its count includes its share of the bonds, so a formally empty shell has one too.", "What a shell has below the lowest energy that is counted, as in the 2s bands of N, O and F, is left out, so its count can be short.", "Energies are from the valence-band top, and states are counted down to −12 eV. A shell may have gaps between its marks, so its centre is a mean and needn't be a level. Weight in a distant band can pull a mark far out, and the centre too.", "The shares of the highest filled and the lowest empty state are means over any states that are degenerate with them. Those within 0.3 eV can differ, since a flatter band nearby can outweigh that state.", "The rest of the states lies in shells that aren't named, such as most elements' outer s, or in no orbital, as between the atoms. Most metals' empty p shells aren't projected on, so their neighbours' counts and shares take in part of that weight.", "These states are calculated without spin–orbit coupling, which would split Ir 5d.", "The remaining notes are on the crystal's structure and ground state.", "With spin–orbit coupling a gap in r²SCAN is usually too narrow, so it needn't be nearer the real one than the gap without.", "The magnetic orders were compared without spin–orbit coupling, which is strong on Ir, and can change which is lowest.", "r²SCAN can choose the wrong magnetic order, or give one to a crystal that really has none."], "caution": "The crystal's structure or ground state is in some doubt; see the notes after the results.", "structure": {"cell": {"a": 8.687, "b": 6.869, "c": 7.46, "beta": 109.7}, "sites": [["Ag", "4e", 0, 0.478, 0.25], ["Ir", "4a", 0, 0, 0], ["F", "4e", 0, 0.1065, 0.25], ["F", "8f", 0.0686, 0.2631, 0.9772], ["F", "8f", 0.2217, 0.0839, 0.6223]], "relaxed_in": "r²SCAN", "starting_structure": "a calculated one from the Alexandria database"}, "values": {"filled_shells": {"Ag 4d": {"electrons_per_atom": 9.9, "centre_eV": -1.15, "lower_mark_eV": -2.4, "upper_mark_eV": -0.5}, "Ir 5d": {"electrons_per_atom": 6.5, "centre_eV": -3.26, "lower_mark_eV": -7.4, "upper_mark_eV": -0.3}, "F 2p": {"electrons_per_atom": 5.6, "centre_eV": -4.86, "lower_mark_eV": -7.2, "upper_mark_eV": -2.5}}, "shares_within_0.3_eV_of_the_valence_band_top_percent": {"Ir 5d": 52, "F 2p": 30, "Ag 4d": 16, "the rest": 1}, "shares_within_0.3_eV_of_the_conduction_band_bottom_percent": {"Ir 5d": 64, "F 2p": 29, "Ag 4d": 4, "the rest": 2}, "shares_of_the_highest_filled_state_percent": {"Ir 5d": 61, "F 2p": 33, "Ag 4d": 5, "the rest": 1}, "shares_of_the_lowest_empty_state_percent": {"Ir 5d": 68, "F 2p": 28, "Ag 4d": 1, "the rest": 3}}, "ground_state": {"method": "r²SCAN", "program": "our DFT code", "energy_above_hull_meV_per_atom": 22, "magnetic_order": "antiferromagnetic"}, "notes_on_the_results": {"notes": ["The remaining notes are on the crystal's structure and ground state.", "The crystal lies 22 meV per atom above another structure of this formula, one built by analogy with a form of AgGeF₅, in space group C2/c too but with its atoms arranged differently.", "Without a U, the gap in r²SCAN of a compound with moments on an open d shell can be several times too narrow."]}, "run_times": {"this_property": ["Our DFT code, r²SCAN single point with density of states (14 atoms, 144 k-points, 968-point k-mesh for the density of states, spin-polarised): 82 s on 16 vCPUs (AMD EPYC)."]}}